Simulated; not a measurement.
{"formula": "CrRhO4", "space_group": "I4_1md", "property": "plasma frequency and Fermi velocity", "method": {"name": "r²SCAN+U (U = 1 eV on Cr)", "program": "The DFT code and BoltzTraP2 26.3.1", "known_error": "In our tests on 28 metals, its plasma frequencies missed the measured ones by 13% in the median and were mostly too high, most of all in the magnets Fe and FeSn, at 1.7 and 2.6 times the measured."}, "notes": ["BoltzTraP2 interpolated the bands from 163 irreducible k-points. The sums over the Fermi surface are at 300 K, without spin–orbit coupling. The plasma frequency is Drude's, unscreened. All electrons are taken to have one mean free path λ, which isn't calculated. Correlations that make electrons heavier are left out.", "These figures depend on the U, and this method can leave a real Mott insulator metallic.", "These are the figures of the magnetic order that is given, and can change much with that order.", "The remaining notes are on the crystal's structure and ground state.", "r²SCAN+U can choose the wrong magnetic order, or give one to a crystal that really has none."], "caution": "The crystal's structure or ground state is in some doubt; see the notes after the results.", "structure": {"cell": {"a": 6.315, "c": 6.009}, "sites": [["Cr", "4a", 0, 0, 0], ["Rh", "4a", 0, 0, 0.4958], ["O", "8b", 0, 0.1935, 0.7538], ["O", "8b", 0, 0.1976, 0.242]], "relaxed_in": "r²SCAN+U (U = 1 eV on Cr)", "starting_structure": "a calculated one from the Alexandria database"}, "values": {"plasma_frequency_eV": 2.02, "rms_fermi_velocity_1e5_m_per_s": 3.19, "resistivity_times_mean_free_path_1e-16_ohm_m2": 39.6, "lowest_plasma_frequency_eV": 1.94, "highest_plasma_frequency_eV": 2.05, "resistivity_times_mean_free_path_along_best_axis_1e-16_ohm_m2": 39.1, "resistivity_times_mean_free_path_along_worst_axis_1e-16_ohm_m2": 40.9, "spin_polarisation_of_current_percent": 100}, "ground_state": {"method": "r²SCAN+U", "program": "dft", "energy_above_hull_meV_per_atom": 1, "magnetic_order": "ferrimagnetic"}, "notes_on_the_results": {"notes": ["The plasma frequency is 2.05 eV in the ab plane and 1.94 along c, with a root mean square of 2.02.", "The resistivity times λ is 39.1 × 10⁻¹⁶ Ω m² in the ab plane and 40.9 along c, with a harmonic mean of 39.6.", "The mean plasma frequency is 2.02 eV for the majority spin and 0.02 eV for the minority spin, which add in squares. In these sums the two spins have 0.15 and 0.00 states per eV and atom. With one relaxation time, the current's spin polarisation is 100%, in favour of the majority spin.", "The remaining notes are on the crystal's structure and ground state.", "The crystal comes out as a metal with its U, which suits insulators: a U favours moments, and an order of charges or orbitals that would open a gap can be missed.", "The ground state leaves out spin–orbit coupling, which is strong on Rh, and can change or remove the moments, and with them the order and any gap."]}, "run_times": {"this_property": ["r²SCAN+U single point with band energies, 3 runs (12 atoms, 9×9×9 k-mesh, spin-polarised): from 17 s (bands at 75 k-points) to 43 s (bands at 320 k-points) on 16 vCPUs, summing to 77 s.", "BoltzTraP2, band interpolation and Boltzmann transport, 2 runs (12 atoms): 5 s (8 bands, 75 irreducible k-points) and 8 s (9 bands, 163 irreducible k-points) on 4 vCPUs (Intel Xeon).", "Together these used 21 vCPU-minutes."]}}